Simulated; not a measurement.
{"formula": "InAl2N3", "space_group": "Cmc2_1", "property": "surface energy and band edges", "of": {"face": "(3 1 0)", "termination": "InAlN2, with Al at 0.12 Å beneath it as cut"}, "method": {"name": "r²SCAN on a slab, with HSE06 for the band edges that are marked so", "program": "dft", "known_error": "In our tests on ten faces, ionisation energies were on average 0.4 eV off in HSE06 and 0.8 in r²SCAN, and up to 1.1 and 1.7 too low (MgO), and seven faces' affinities 0.3 and 0.4 eV off on average, and up to 0.9 and 1.2; the surface energy is untested."}, "notes": ["The band edges are the crystal's own, and leave out the face's states in the gap.", "The cut breaks 7.9 Al–N (1.89 Å) and 4.0 In–N (2.16 Å) bonds per nm², for the two new faces together.", "The slab is bare and stoichiometric. A learned potential (PET-OMat) chose its cut and starting positions, from which r²SCAN relaxed it, with its middle held. A reconstruction may have been missed.", "The remaining notes are on the crystal's structure and ground state.", "The gap in r²SCAN is typically 20 to 30% too narrow, by our tests."], "values": {"surface_energy_J_per_m2": 2.06, "ionisation_energy_eV": 5.99, "electron_affinity_eV": 3.24, "ionisation_energy_hse06_eV": 6.43, "electron_affinity_hse06_eV": 2.93, "gap_at_face_eV": 1.69, "filled_surface_states_above_valence_top_eV": 0.47, "empty_surface_states_below_conduction_bottom_eV": 0.59, "tensile_surface_stress_averaged_over_directions_N_per_m": -1.4, "outer_atoms_move_out_from_slab_middle_A": {"In": -0.09, "Al": -0.3, "N": -0.04}}, "structure": {"cell": {"a": 9.76, "b": 5.612, "c": 5.199}, "sites": [["In", "4a", 0, 0.178, 0], ["Al", "8b", 0.1717, 0.3368, 0.4945], ["N", "4a", 0, 0.2014, 0.5799], ["N", "8b", 0.185, 0.3514, 0.13]], "relaxed_in": "r²SCAN", "starting_structure": "a calculated one from the Materials Project", "slab": {"atoms": 72, "thickness_A": 16.9, "surface_cell": {"a": 5.2, "b": 9.73, "gamma": 90.0}}}, "ground_state": {"method": "r²SCAN", "program": "dft", "energy_above_hull_meV_per_atom": 8, "magnetic_order": "none"}, "run_times": {"this_property": ["The learned potential PET-OMat, first guess at the structure, which DFT may not use (12 atoms): 10 s on 4 vCPUs (Intel Xeon).", "The learned potential PET-OMat, screening and relaxations of candidate slabs, 4 runs (at most 128 atoms): from 52 s (1 face) to 7.7 min (12 faces) on 16 vCPUs (AMD EPYC), summing to 11 min.", "r²SCAN relaxation in a fixed cell, 3 runs (cell with vacuum): from 40 s (36 atoms, 12 k-points, 4 steps) to 83 s (48 atoms, 8 k-points, 5 steps) on 4 vCPUs (Intel Xeon), summing to 3.3 min.", "r²SCAN relaxation in a fixed cell, 3 runs (cell with vacuum): from 21 s (60 atoms, 12 k-points, 4 steps) to 28 s (72 atoms, 8 k-points, 5 steps) on 16 vCPUs (AMD EPYC), summing to 74 s.", "r²SCAN single point, 11 runs: from 7 s (12 atoms, 80 k-points) to 68 s (48 atoms, 12 k-points, cell with vacuum) on 4 vCPUs, summing to 5.8 min.", "r²SCAN single point, 6 runs: from 13 s (12 atoms, 1,300 k-points) to 41 s (36 atoms, 100 k-points, cell with vacuum) on 16 vCPUs (AMD EPYC), summing to 2.5 min.", "r²SCAN single point with band energies, 3 runs (cell with vacuum): from 49 s to 51 s (both of those: 60 atoms, 16 k-points, bands at 28 k-points) on 16 vCPUs (AMD EPYC), summing to 2.5 min.", "r²SCAN single point with band energies, 2 runs (12 atoms, bands at 1 k-point): 6 s (60 k-points) and 7 s (64 k-points) on 4 vCPUs (AMD EPYC).", "HSE06 single point with band energies (12 atoms, 64 k-points, bands at 1 k-point): 13 s on 16 vCPUs (Intel Xeon).", "HSE06 single point, 3 runs (cell with vacuum): from 1.9 min (36 atoms, 9 k-points) to 6.7 min (48 atoms, 6 k-points) on 16 vCPUs (AMD EPYC), summing to 11 min.", "Together these used 8.3 vCPU-hours.", "These runs were for 4 cuts of its faces together."]}}